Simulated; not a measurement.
{"formula": "Mg6ZrSn", "space_group": "Amm2", "property": "orbital make-up of the electronic states", "method": {"name": "r²SCAN, with Löwdin's projections of the states", "program": "our DFT code", "known_error": "In our tests on 61 crystals, our DFT code and VASP agreed within 0.05 eV on a centre and 1 point on a share nine times in ten, but another choice of orbitals often changes a share by 10 to 60% of itself, and typically moves a centre by 0.1 eV, or by 0.3 for an early metal's d and 0.7 for a metal's p."}, "notes": ["Our DFT code projects the states on free atoms' orbitals, made orthogonal by Löwdin's method, and our own script averages over energy, so counts and shares are approximate.", "A shell's centre is the mean energy of the middle 80% of its filled states, over all its element's atoms, and its marks are the means around their 10% and 90% points. Its count includes its share of the bonds, so a formally empty shell has one too.", "Energies are from the Fermi level, and states are counted down to −17 eV. A shell may have gaps between its marks, so its centre is a mean and needn't be a level. Weight in a distant band can pull a mark far out, and the centre too.", "Densities of states are of both spins, and are converged to about 5%, except beside narrow peaks and in dips. Those at the Fermi level are averaged over about 0.1 eV, so beside a steep edge they take in its tail.", "These states are calculated without spin–orbit coupling, which would split Sn 5p."], "caution": "Some of these results are doubtful; see the notes after them.", "values": {"filled_shells": {"Zr 4d": {"electrons_per_atom": 3.8, "centre_eV": -1.38, "lower_mark_eV": -3.6, "upper_mark_eV": -0.3}, "Sn 5s": {"electrons_per_atom": 1.7, "centre_eV": -7.74, "lower_mark_eV": -8.7, "upper_mark_eV": -3.6}, "Sn 5p": {"electrons_per_atom": 3.9, "centre_eV": -2.97, "lower_mark_eV": -5.2, "upper_mark_eV": -1.0}}, "states_at_the_fermi_level_per_eV_per_atom": 0.42, "mean_states_per_eV_per_atom_in_ranges_from_the_fermi_level": {"−1.5 to 0 eV": 0.51, "−0.3 to 0 eV": 0.46, "0 to 0.3 eV": 0.41, "0 to 1.5 eV": 0.52}, "shares_at_the_fermi_level_percent": {"Zr 4d": 37, "Sn 5p": 8, "Sn 5s": 1, "the rest": 54}, "states_at_the_fermi_level_per_eV_per_atom_of_its_element": {"Zr 4d": 1.25, "Sn 5s": 0.039, "Sn 5p": 0.27}}, "structure": {"cell": {"a": 5.119, "b": 6.139, "c": 11.293}, "sites": [["Mg", "2a", 0, 0, -0.003], ["Mg", "2a", 0, 0, 0.5], ["Mg", "4d", 0, 0.2422, 0.2462], ["Mg", "4e", 0.5, 0.2494, 0.5901], ["Zr", "2b", 0.5, 0, 0.3427], ["Sn", "2b", 0.5, 0, 0.8375]], "relaxed_in": "r²SCAN", "starting_structure": "a calculated one from the Alexandria database"}, "ground_state": {"method": "r²SCAN", "program": "our DFT code", "energy_above_hull_meV_per_atom": 115, "magnetic_order": "antiferromagnetic"}, "notes_on_the_results": {"notes": ["Within 1.5 eV of the Fermi level the density of states, per eV and atom and averaged over about 0.1 eV, is highest (0.72) at +0.60 eV. It stays above half of that from −1.68 to +1.28 eV, which reaches beyond those 1.5 eV. Within 1.5 eV of the Fermi level it is lowest (0.30) at +1.45 eV.", "The rest of the states lies in shells that aren't named, such as most elements' outer s, or in no orbital, as between the atoms. At the Fermi level it is so large that the named shells are a poor description. Most metals' empty p shells aren't projected on, so their neighbours' counts and shares take in part of that weight.", "The remaining notes are on the crystal's structure and ground state.", "Learned potentials relaxed some other structures of this formula and put them higher, and DFT didn't calculate them, so one may still be lower.", "Only some starts reach its moments, and DFT often gives such a metal moments that the real one lacks, so this one's may not be real.", "In its magnetic order, a distortion strains the crystal by up to 0.3% and shifts atoms by up to 0.02 Å, which is averaged out in the structure that is given."]}, "run_times": {"this_property": ["Our DFT code, r²SCAN single point with density of states, 2 runs (16 atoms, 175 k-points, 972-point k-mesh for the density of states, spin-polarised): 3.1 to 3.5 min each on 16 vCPUs (AMD EPYC)."]}}